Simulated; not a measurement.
{"formula": "LiF", "space_group": "Fm-3m", "property": "sound speeds, the Debye temperature, and rough estimates of the thermal conductivity", "method": {"name": "Christoffel's equation for sound, starting from the crystal as relaxed in r²SCAN+D4", "program": "dft", "run_in": "r²SCAN+D4", "by_quantity": ["Debye temperature, longitudinal speed of sound, transverse speed of sound: r²SCAN+D4, from the elastic constants"], "in_general": "The elastic constants, from strained cells in the ground state's own method, give the speeds and the Debye temperature. Cahill's model gives the conductivity of a glass, and Slack's formula a rough one for the crystal, with no scattering calculated and the anharmonicity guessed from Poisson's ratio. In our test on 51 measured crystals, with r²SCAN's elastic constants, Slack's was typically off by a factor of 2.6, either way. The ground state's own program gives the stresses. Our own scripts fit the elastic constants to them, and apply the published formulas."}, "values": {"longitudinal_sound_speed_of_a_polycrystal_in_km/s": 7.59, "shear_sound_speed_of_a_polycrystal_in_km/s": 4.65, "Debye_mean_of_the_sound_speeds_in_km/s": 5.12, "highest_sound_speed_in_any_direction_in_km/s": 7.87, "lowest_sound_speed_in_any_direction_in_km/s": 4.19, "acoustic_impedance_of_a_polycrystal_in_MRayl": 20.7, "Debye_temperature_from_the_elastic_constants_in_K": 766, "least_lattice_thermal_conductivity_at_300_K_by_Cahill's_model_in_W/(m_K)": 1.7, "lattice_thermal_conductivity_at_300_K_by_Slack's_formula_in_W/(m_K)": 48.5}, "structure": {"cell": {"a": 3.981}, "sites": [["Li", "4a", 0, 0, 0], ["F", "4b", 0.5, 0.5, 0.5]], "relaxed_in": "r²SCAN+D4", "starting_structure": "a measured one from the Crystallography Open Database"}, "notes_on_the_results": {"notes": ["Sound, from the elastic constants by the DFT code's r²SCAN+D4: in a polycrystal 7.59 km/s lengthwise and 4.65 in shear, from a bulk modulus of 78.8 GPa, a shear modulus of 59.1 GPa and a density of 2.73 g/cm³. Its acoustic impedance is 20.7 MRayl.", "The three waves' speeds in km/s are 7.23, 4.99 and 4.99 along a. Over all directions they range from 4.19 to 7.87.", "Debye temperature: 766 K, from a mean speed of 5.12 km/s, which is over the single crystal's directions and weights the slowest waves most.", "Cahill's model gives 1.70 W/(m K) at 300 K for the conductivity that its lattice would have as a glass, which is roughly the least that it could have.", "Slack's formula gives 49 W/(m K) at 300 K, for 2 atoms in the primitive cell and a Grüneisen parameter of 1.29, which is only guessed from Poisson's ratio, 0.20. No scattering of phonons was calculated.", "A scan of these strained cells with the program dftd4 found no sharp step in D4."]}, "run_times": {"this_calculation": ["r²SCAN+D4 relaxation in a fixed cell for the elastic constants, 3 runs (2 atoms, 10×10×10 k-mesh, 1 step): 2 to 3 s each on 4 vCPUs (Intel Xeon), summing to 8 s.", "dftd4, D4 dispersion coefficients under strain (2 atoms): 1 s on 4 vCPUs (Intel Xeon).", "Together these used 36 vCPU-seconds."]}}